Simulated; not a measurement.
{"formula": "Li2YAcTe4", "space_group": "P2/m", "property": "band gap", "method": {"name": "HSE06, without phonons or spin–orbit coupling, but for the values that name the coupling", "program": "dft", "known_error": "In our tests on 150 semiconductors to which it gave 1 to 4 eV, HSE06 missed the measured gap by 0.3 eV on average, and was up to about 1 eV too narrow in ionic ones."}, "notes": ["The change that spin–orbit coupling makes to the gap is from HSE06 made self-consistent with it.", "In our tests on 16 gaps under 4 eV, HSE06 with the coupling was 0.2 eV narrower than measured on average, and it can be 1 eV narrower in an ionic crystal.", "Coordinates of k are in the reciprocal axes of the conventional cell."], "structure": {"cell": {"a": 7.536, "b": 4.493, "c": 7.816, "beta": 110.1}, "sites": [["Li", "1a", 0, 0, 0], ["Li", "1f", 0, 0.5, 0.5], ["Y", "1e", 0.5, 0.5, 0], ["Ac", "1g", 0.5, 0, 0.5], ["Te", "2m", 0.2423, 0, 0.7635], ["Te", "2n", 0.2332, 0.5, 0.2266]], "relaxed_in": "r²SCAN+rVV10", "starting_structure": "a calculated one from the Alexandria database"}, "values": {"band_gap_eV": 1.67, "gap_type": "indirect", "valence_top_at": "Γ", "conduction_bottom_at": "zone-boundary point k = (0.5, 0.5, −0.5)", "least_direct_gap_eV": 1.7, "least_direct_gap_at": "Γ", "band_gap_with_spin_orbit_eV": 1.42, "gap_type_with_spin_orbit": "indirect, but nearly direct", "least_direct_gap_with_spin_orbit_eV": 1.45}, "ground_state": {"method": "r²SCAN+rVV10", "program": "dft", "energy_above_hull_meV_per_atom": 48, "band_gap_eV": 1.37, "band_gap_with_spin_orbit_eV": 1.15, "magnetic_order": "none"}, "run_times": {"this_property": ["HSE06 single point with band energies, 2 runs (8 atoms): 14 s (18 k-points, bands at 1 k-point) and 36 s (54 k-points, bands at 5 k-points) on 16 vCPUs (Intel Xeon).", "HSE06+SOC single point with band energies (8 atoms, 18 k-points, bands at 1 k-point): 4.3 min on 32 vCPUs (Intel Xeon).", "Together these used 2.5 vCPU-hours."]}}